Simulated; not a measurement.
{"formula": "Sr2Mg3Ag", "space_group": "R-3m", "property": "electric field gradients and quadrupole couplings", "method": {"name": "r²SCAN", "program": "dft", "known_error": "In our tests on 74 crystals, 83 quadrupole couplings of various elements lay typically 10% from the measured ones, and within 25% four times in five, though small ones can be far off."}, "caution": "Some of these results are doubtful; see the notes after them.", "values": {"sites": null}, "structure": {"cell": {"a": 6.263, "c": 15.401}, "sites": [["Sr", "6c", 0, 0, 0.3737], ["Mg", "9d", 0.5, 0, 0.5], ["Ag", "3a", 0, 0, 0]], "relaxed_in": "r²SCAN", "starting_structure": "a calculated one from the Alexandria database"}, "ground_state": {"method": "r²SCAN", "program": "dft", "energy_above_hull_meV_per_atom": 44, "magnetic_order": "none"}, "notes_on_the_results": {"notes": ["The gradients are for atoms at rest. Vzz is the tensor's principal value of largest size, in 10²¹ V/m², and η its asymmetry. C_Q is the size of eQVzz/h, for ²⁵Mg, which has spin 5/2 and Q = +199 mb (Stone, IAEA, INDC(NDS)-0833, 2021). None is given as a value, since a gradient at Mg didn't settle.", "The gradient at Mg didn't settle, since its Vzz of about +0.20 changes by 0.05 on a coarser mesh of k-points.", "Vzz at other sites: Sr −1.66, Ag −2.30.", "At another element's site that isn't called unsure, a coarser mesh of k-points may change the gradient by up to a quarter, or by 0.04 × 10²¹ V/m² where it is small."]}, "run_times": {"this_property": ["r²SCAN single point with electric field gradients (6 atoms, 13×13×13 k-mesh): 9 s on 16 vCPUs (AMD EPYC).", "r²SCAN single point with electric field gradients (6 atoms, 10×10×10 k-mesh): 13 s on 4 vCPUs (AMD EPYC).", "Together these used 3.3 vCPU-minutes."]}}